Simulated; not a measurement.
{"formula": "ZrPtAuIn", "space_group": "F-43m", "property": "band gap", "method": {"name": "HSE06, without phonons or spin–orbit coupling", "program": "dft", "known_error": "In our tests HSE06 closed several narrow gaps, of up to 0.3 eV, and an optical one of 0.75 eV. A zero can also be false where the real crystal has a lower symmetry."}, "structure": {"cell": {"a": 6.688}, "sites": [["Zr", "4a", 0, 0, 0], ["Pt", "4c", 0.25, 0.25, 0.25], ["Au", "4d", 0.75, 0.75, 0.75], ["In", "4b", 0.5, 0.5, 0.5]], "relaxed_in": "r²SCAN", "starting_structure": "a calculated one from the Alexandria database"}, "values": {"band_gap_eV": 0.0, "band_gap_with_spin_orbit_eV": null}, "ground_state": {"method": "r²SCAN", "program": "dft", "energy_above_hull_meV_per_atom": 75, "band_gap_eV": 0.0, "band_gap_with_spin_orbit_eV": 0.0, "magnetic_order": "none"}, "notes_on_the_results": {"notes": ["HSE06 with spin–orbit coupling wasn't run, since so plain a metal would have no gap with it either."]}, "run_times": {"this_property": ["HSE06 single point with band energies (4 atoms, 6×6×6 k-mesh, bands at 2 k-points): 20 s on 16 vCPUs (AMD EPYC)."]}}